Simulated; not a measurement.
{"formula": "V2O2F3", "space_group": "Cc", "property": "effective masses", "method": {"name": "r²SCAN+U without spin–orbit coupling or phonons, as the bare bands' conductivity masses, averaged over each edge's carriers at 300 K", "program": "The DFT code and BoltzTraP2 26.3.1"}, "notes": ["A carrier's mass is the harmonic mean over directions.", "The distance to the next band is the least at one k-point, among the states within 0.1 eV of the edge.", "The moments are held in their order, which a real crystal may have lost at 300 K. Another order, even of nearly the same energy, can halve or double a heavy mass.", "Values are capped at 50 mₑ. A heavier mass is only rough, and the interpolation's noise can make it far too light.", "These masses can depend strongly on the U, and with the same U two codes differed by a quarter in one of our tests. Real carriers in such a crystal may hop as small polarons, which are left out.", "The remaining notes are on the crystal's structure and ground state.", "In our tests on five chlorides and bromides, the gap in r²SCAN with a U was up to 1.5 eV too narrow. We have tested no fluoride, whose gap may be several eV too narrow.", "r²SCAN+U can choose the wrong magnetic order, or give one to a crystal that really has none."], "caution": "Some of these results are doubtful; see the notes after them.", "structure": {"cell": {"a": 9.677, "b": 5.036, "c": 7.126, "beta": 110.75}, "sites": [["V", "4a", 0, 0.0128, 0], ["V", "4a", 0.0907, 0.4866, 0.2395], ["O", "4a", 0.0036, 0.1676, 0.2675], ["O", "4a", 0.0794, 0.3133, 0.9754], ["F", "4a", 0.1736, 0.1841, 0.656], ["F", "4a", 0.2947, 0.389, 0.3687], ["F", "4a", 0.4174, 0.1865, 0.0814]], "relaxed_in": "r²SCAN+U (U = 1 eV on V)", "starting_structure": "a calculated one from the Alexandria database"}, "values": {"electron_mass_mₑ": 8.0, "electron_masses_by_direction_mₑ": {"along c": 3.7, "along b": 9.5, "normal to the bc plane": "over 50"}, "electron_density_of_states_mass_mₑ": 12, "effective_density_of_conduction_states_at_300_K_per_cm3": 9.9e+20, "distance_to_the_next_conduction_band_of_its_spin_eV": 0.09, "hole_mass_mₑ": 7.9, "hole_masses_by_direction_mₑ": {"along b": 4.7, "along c": 6.0, "normal to the bc plane": "over 50"}, "hole_density_of_states_mass_mₑ": 12, "effective_density_of_valence_states_at_300_K_per_cm3": 1e+21, "distance_to_the_next_valence_band_of_its_spin_eV": 0.0}, "ground_state": {"method": "r²SCAN+U", "program": "dft", "energy_above_hull_meV_per_atom": 40, "magnetic_order": "antiferromagnetic"}, "notes_on_the_results": {"notes": ["Electrons: 3.72 mₑ along c, 9.50 along b and over 3400 normal to the bc plane, with a harmonic mean of 8.02. Their density-of-states mass, with all bands and valleys, is 11.6 mₑ. At the edge's own wavevector, the next band of its spin lies 0.22 eV higher. Among the states within 0.1 eV of the edge, that vertical distance falls to about 0.09 eV.", "Holes: 4.69 mₑ along b, 6.02 along c and over 1100 normal to the bc plane, with a harmonic mean of 7.88. Their density-of-states mass, with all bands and valleys, is 11.7 mₑ. At the edge's own wavevector, the next band of its spin lies 0.01 eV lower. Among the states within 0.1 eV of the edge, that vertical distance falls to zero.", "The gap of these bands, 0.93 eV, is well under HSE06's, 2.11, but HSE06 can overstate the gaps of such compounds, so either may be the nearer.", "The magnetic cell is twice as large as the crystal's primitive cell. That folds the bands, so the next band can be the same one, brought from another wavevector.", "The remaining notes are on the crystal's structure and ground state.", "Another structure of this formula, one built by analogy with a form of Nb₂O₂F₃, in space group C2/c, lies 29 meV per atom below the crystal."], "on_the_method": {"known_error": "We have no test on magnets or on bands as narrow as its electrons' and holes', whose masses depend strongly on the functional and the U, and whose real carriers often hop as small polarons."}}, "run_times": {"this_property": ["r²SCAN+U single point with band energies, 6 runs (28 atoms, 120 k-points, spin-polarised): from 30 s (bands at 2 k-points) to 3.0 min (bands at 320 k-points) on 16 vCPUs (AMD EPYC), summing to 10 min.", "BoltzTraP2, band interpolation and Boltzmann transport (28 atoms, 20 bands, 388 irreducible k-points): 8 s on 4 vCPUs (AMD EPYC).", "Together these used 2.7 vCPU-hours."]}}